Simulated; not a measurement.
{"formula": "HfTi3C2Se2", "space_group": "P3m1", "property": "relaxed structure and formation energy", "method": {"name": "r²SCAN", "program": "dft", "known_error": "On compounds other than oxides and halides in our tests, it missed measured formation enthalpies by 0.06 eV per atom and volumes by 1.6% on average. Its competing phases and elements may have used any of our builds. Put on one zero, their energies agreed within 0.13 meV per atom in nine of ten, but about one magnetic run in fifty ended in another state."}, "notes": ["A learned potential took the relaxation's first steps, and DFT finished it. No distortion of lower symmetry was looked for, except any that an order of spins or orbitals brings, so the crystal may be unstable against one.", "The values with spin–orbit coupling rest on a further run, with no atom moved. All the others leave it out.", "The hull is built from a list of measured and predicted phases of these elements, in the same method. Most of those were relaxed by a learned potential and then loosely by DFT, which in a few left the potential's cell as it was.", "In our tests the cohesive energies of 22 transition metals missed by 0.4 eV per atom on average, and a compound carries its elements' errors in proportion.", "The states at the Fermi level are averaged over about 0.1 eV.", "A label such as Ti1 counts that element's sites, in the structure's order.", "Our list of phases has no other structure of this formula, so none was compared."], "structure": {"cell": {"a": 3.316, "c": 11.809}, "sites": [["Hf", "1a", 0, 0, 0], ["Ti", "1a", 0, 0, 0.3193], ["Ti", "1b", "1/3", "2/3", 0.4998], ["Ti", "1b", "1/3", "2/3", 0.8059], ["C", "1c", "2/3", "1/3", 0.4091], ["C", "1c", "2/3", "1/3", 0.8977], ["Se", "1a", 0, 0, 0.6534], ["Se", "1b", "1/3", "2/3", 0.1651]], "relaxed_in": "r²SCAN", "before_relaxation": {"source": "a calculated one from the Open Quantum Materials Database", "space_group": "P3m1", "cell": {"a": 3.315, "c": 11.855}, "sites": [["Hf", "1a", 0, 0, 0], ["Ti", "1a", 0, 0, 0.3198], ["Ti", "1b", "1/3", "2/3", 0.4997], ["Ti", "1b", "1/3", "2/3", 0.8058], ["C", "1c", "2/3", "1/3", 0.4093], ["C", "1c", "2/3", "1/3", 0.8978], ["Se", "1a", 0, 0, 0.6531], ["Se", "1b", "1/3", "2/3", 0.1657]]}}, "values": {"formation_energy_eV_per_atom": -1.231, "energy_above_hull_meV_per_atom": 11, "cohesive_energy_eV_per_atom": 6.32, "band_gap_eV": 0.0, "states_at_fermi_level_per_eV_per_atom": 0.23, "unenhanced_sommerfeld_coefficient_mJ_per_K2_per_mol_of_atoms": 0.53, "density_g_per_cm3": 7.44, "volume_Å3_per_atom": 14.06, "magnetic_order": "none", "formation_energy_with_spin_orbit_eV_per_atom": -1.23, "band_gap_with_spin_orbit_eV": 0.0, "states_at_fermi_level_with_spin_orbit_per_eV_per_atom": 0.22, "dimensions_of_bonding": 3, "is_polar": true, "nearest_neighbours_Å": {"Ti–C": 2.19, "Hf–C": 2.26, "Ti–Se": 2.63}, "neighbours": {"Hf": "3 C at 2.26 Å, 3 Se at 2.73 Å, 3 Ti at 2.99 Å and 6 Hf at 3.32 Å [HfC₃Se₃ octahedron, angles 75 to 95°]", "Ti1 and Ti2": "3 C at 2.19 Å, 3 Se at 2.64 Å and 9 Ti (3 at 2.87 and 6 at 3.32 Å) [TiC₃Se₃ octahedron, angles 78 to 98°]", "Ti3": "3 C at 2.20 Å, 3 Se at 2.63 Å, 3 Hf at 2.99 Å and 6 Ti at 3.32 Å [TiC₃Se₃ octahedron, angles 78 to 98°]", "C1": "6 Ti at 2.19 Å", "C2": "3 Ti at 2.20 Å and 3 Hf at 2.26 Å", "Se1": "6 Ti (3 at 2.63 and 3 at 2.64 Å)", "Se2": "3 Ti at 2.64 Å and 3 Hf at 2.73 Å"}, "lowest_mixture_of_other_formulas": [{"formula": "Ti2CSe", "space_group": "P6_3/mmc", "share_of_atoms": 0.75, "formation_energy_eV_per_atom": -1.22, "structure_is_by_analogy": true}, {"formula": "Hf2CSe", "space_group": "P6_3/mmc", "share_of_atoms": 0.25, "formation_energy_eV_per_atom": -1.307, "structure_is_by_analogy": true}], "energy_above_that_mixture_meV_per_atom": 11}, "notes_on_the_results": {"notes": ["Through its 3 C and 3 Se, Hf shares a face with 1 Ti, edges with 6 Hf and 3 Ti, and corners with 9 Ti. Through its 3 C and 3 Se, Ti1 shares a face with 1 Hf, edges with 9 Ti, and corners with 6 Hf and 3 Ti (Ti–C–Ti 180°). Through its 3 C and 3 Se, Ti2 shares a face with 1 Ti, edges with 9 Ti, and corners with 9 Ti (Ti–C/Se–Ti 137 to 180°). Through its 3 C and 3 Se, Ti3 shares a face with 1 Ti, edges with 3 Hf and 6 Ti, and corners with 3 Hf and 6 Ti (Ti–Se–Ti 137°).", "The formation energy is relative to hcp Hf, ω-Ti (lower in r²SCAN than its usual form), graphite and trigonal Se.", "No lower state came from starting with parallel spins.", "Its electrons could fill whole bands, but these overlap the next by at least 0.74 eV."]}, "run_times": {"relaxation_and_ground_state": ["The learned potential PET-MAD, first guess at the structure, which DFT may not use (8 atoms): 8 s on 4 vCPUs (Intel Xeon).", "r²SCAN single point, 5 runs (8 atoms): from 13 s (324 k-points, light settings) to 34 s (972 k-points) on 4 vCPUs (Intel Xeon), summing to 1.9 min.", "r²SCAN relaxation (8 atoms, 450 k-points, 6 steps): 17 s on 16 vCPUs (Intel Xeon).", "r²SCAN single point with band energies (8 atoms, 576 k-points, bands at 230 k-points): 17 s on 16 vCPUs (Intel Xeon).", "r²SCAN single point with density of states (8 atoms, 225 k-points, 1,800-point k-mesh for the density of states): 32 s on 4 vCPUs (Intel Xeon).", "r²SCAN+SOC single point with density of states (8 atoms, 225 k-points, 1,800-point k-mesh for the density of states): 18 s on 16 vCPUs (AMD EPYC).", "Together these used 24 vCPU-minutes."]}}